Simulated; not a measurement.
{"material": "amorphous Sc₀.₈Nd₀.₂O₁.₂₉N₀.₁₄ on 4H-SiC", "family": "amorphous insulators on GaN and silicon carbide", "design": {"channel": "4H-SiC", "host": "Sc", "guest": "Nd", "share": 0.2, "nitrogen": 0.1}, "what": "one periodic stack of amorphous Sc₀.₈Nd₀.₂O₁.₂₉N₀.₁₄ and 4H-SiC(0001), with two interfaces", "formula": "Nd8Sc33C120H24N7O63Si120", "method": "Quenched from the melt with the learned potential PET-MAD, and partly relaxed in r²SCAN (our DFT code) with the channel's inner planes held. The barriers use this stack's line-up, HSE06 edges for the channel, and dielectric-dependent PBE0 edges for the vibrating glass. The channel is two mirrored halves, whose backs are capped with hydrogen and face each other across a gap.", "check_against_measurements": {"summary": "Barriers for holes were compared with 18 photoemission values from three groups, mostly of simple oxides on GaN. A change of insulator within one group's values was 0.63 eV off, against 1.03 eV for predicting no change, but among the metal oxides alone it was hardly better than predicting no change. Barriers for electrons failed the same check (1.6 eV off, no better than no change), and oxynitrides, the interface's own dipole and the other properties are unchecked.", "properties": {"barrier for holes": {"bar": "missed, with an error in a change of 0.63 eV, where 0.5 was allowed and predicting no change gives 1.03", "least_change_taken_as_resolved": "0.65 eV"}}, "failed": {"barrier for electrons": "an error in a change of 1.63 eV, against a bar of 0.50 and 1.60 for predicting no change"}}, "known_limit": "Against 12 measured cases on GaN and SiC, ten of this method's conduction edges were within about 0.8 eV, as often high as low. MgO's was about 3 eV too low, and that of an oxide of Al and Ti 1.5 eV too high. So a change in the barrier for electrons between insulators was no better than predicting none. Where our DFT code holds a lanthanide's 4f shell in the core, it uses pslibrary's PAW files with an added f projector. That projector was set by agreement with VASP, so a repeat in VASP isn't wholly independent.", "caveats": ["The learned potential treated Nd as La. DFT has Nd with its 4f shell in the core, so the edges leave out any 4f levels.", "By our own rule, a cell is partly crystallised if its cations' strongest Bragg peak is over half a perfect crystal's. Glassy ones have 0.15 to 0.4 of it, and some lie between.", "The hybrid's gaps of these glasses can miss those of real films by about 2 eV either way. Silica's is 9.9 eV against a measured 8.9 (Afanas'ev and Stesmans, 2000), and MgO's barriers on GaN are 2.3 eV for holes and 0.1 for electrons, against a measured 1.2 and 2.8 (Supardan and colleagues, 2019)."], "quench_ps": 13.8, "partly_crystallised": false, "strongest_bragg_peak_of_the_cations": 0.397, "barriers_ev": {"electrons": 0.362, "holes": 1.287}, "r2scan_gap_at_one_k_point_ev": 2.225, "largest_force_left_ev_angstrom": 0.065, "structure_from_learned_potential": {"lattice_angstrom": [[9.228, 5.328, 0.0], [-9.228, 5.328, 0.0], [0.0, 0.0, 46.366]], "sites_fractional": [["Si", 0.0001, 0.5015, 0.5917], ["Si", 0.1694, 0.8352, 0.5912], ["Si", 0.9998, 0.0017, 0.5913], ["Si", 0.1674, 0.3365, 0.5926], ["Si", 0.3343, 0.6663, 0.5911], ["Si", 0.3315, 0.1664, 0.5914], ["Si", 0.4978, 0.5009, 0.5905], ["Si", 0.6689, 0.8382, 0.5913], ["Si", 0.4998, 0.0027, 0.5911], ["Si", 0.6665, 0.3321, 0.5899], ["Si", 0.832, 0.6664, 0.5893], ["Si", 0.8349, 0.1699, 0.5922], ["C", 0.1679, 0.6682, 0.578], ["C", 0.3342, 0.0016, 0.5775], ["C", 0.1661, 0.1678, 0.578], ["C", 0.3329, 0.5006, 0.5772], ["C", 0.5006, 0.8359, 0.5779], ["C", 0.4991, 0.3336, 0.5777], ["C", 0.6657, 0.669, 0.5776], ["C", 0.8349, 0.0034, 0.5779], ["C", 0.6674, 0.1663, 0.5777], ["C", 0.8326, 0.5001, 0.5771], ["C", 0.0007, 0.8345, 0.5779], ["C", 0.9999, 0.3344, 0.5779], ["Si", 0.1669, 0.6668, 0.5371], ["Si", 0.3335, 0.0002, 0.5368], ["Si", 0.1663, 0.1669, 0.5371], ["Si", 0.3328, 0.4998, 0.5367], ["Si", 0.5, 0.8338, 0.537], ["Si", 0.4994, 0.3332, 0.5368], ["Si", 0.6661, 0.6672, 0.5367], ["Si", 0.8339, 0.0011, 0.537], ["Si", 0.667, 0.1664, 0.5368], ["Si", 0.8333, 0.4998, 0.5365], ["Si", 0.0004, 0.8338, 0.5368], ["Si", 0.9999, 0.3332, 0.5372], ["C", 0.1667, 0.5, 0.5233], ["C", 0.3333, 0.8333, 0.5233], ["C", 0.1667, 1.0, 0.5233], ["C", 0.3333, 0.3333, 0.5233], ["C", 0.5, 0.6667, 0.5233], ["C", 0.5, 0.1667, 0.5233], ["C", 0.6667, 0.5, 0.5233], ["C", 0.8333, 0.8333, 0.5233], ["C", 0.6667, 1.0, 0.5233], ["C", 0.8333, 0.3333, 0.5233], ["C", 0.0, 0.6667, 0.5233], ["C", 0.0, 0.1667, 0.5233], ["Si", 0.1667, 0.5, 0.4824], ["Si", 0.3333, 0.8333, 0.4824], ["Si", 0.1667, 1.0, 0.4824], ["Si", 0.3333, 0.3333, 0.4824], ["Si", 0.5, 0.6667, 0.4824], ["Si", 0.5, 0.1667, 0.4824], ["Si", 0.6667, 0.5, 0.4824], ["Si", 0.8333, 0.8333, 0.4824], ["Si", 0.6667, 1.0, 0.4824], ["Si", 0.8333, 0.3333, 0.4824], ["Si", 0.0, 0.6667, 0.4824], ["Si", 0.0, 0.1667, 0.4824], ["C", 0.1667, 0.6667, 0.4688], ["C", 0.3333, 0.0, 0.4688], ["C", 0.1667, 0.1667, 0.4688], ["C", 0.3333, 0.5, 0.4688], ["C", 0.5, 0.8333, 0.4688], ["C", 0.5, 0.3333, 0.4688], ["C", 0.6667, 0.6667, 0.4688], ["C", 0.8333, 0.0, 0.4688], ["C", 0.6667, 0.1667, 0.4688], ["C", 0.8333, 0.5, 0.4688], ["C", 0.0, 0.8333, 0.4688], ["C", 0.0, 0.3333, 0.4688], ["Si", 0.1667, 0.6667, 0.4281], ["Si", 0.3333, 0.0, 0.4281], ["Si", 0.1667, 0.1667, 0.4281], ["Si", 0.3333, 0.5, 0.4281], ["Si", 0.5, 0.8333, 0.4281], ["Si", 0.5, 0.3333, 0.4281], ["Si", 0.6667, 0.6667, 0.4281], ["Si", 0.8333, 0.0, 0.4281], ["Si", 0.6667, 0.1667, 0.4281], ["Si", 0.8333, 0.5, 0.4281], ["Si", 0.0, 0.8333, 0.4281], ["Si", 0.0, 0.3333, 0.4281], ["C", 1.0, 0.5, 0.4147], ["C", 0.1667, 0.8333, 0.4147], ["C", 0.0, 0.0, 0.4147], ["C", 0.1667, 0.3333, 0.4147], ["C", 0.3333, 0.6667, 0.4147], ["C", 0.3333, 0.1667, 0.4147], ["C", 0.5, 0.5, 0.4147], ["C", 0.6667, 0.8333, 0.4147], ["C", 0.5, 1.0, 0.4147], ["C", 0.6667, 0.3333, 0.4147], ["C", 0.8333, 0.6667, 0.4147], ["C", 0.8333, 0.1667, 0.4147], ["Si", 1.0, 0.5, 0.3738], ["Si", 0.1667, 0.8333, 0.3738], ["Si", 0.0, 0.0, 0.3738], ["Si", 0.1667, 0.3333, 0.3738], ["Si", 0.3333, 0.6667, 0.3738], ["Si", 0.3333, 0.1667, 0.3738], ["Si", 0.5, 0.5, 0.3738], ["Si", 0.6667, 0.8333, 0.3738], ["Si", 0.5, 1.0, 0.3738], ["Si", 0.6667, 0.3333, 0.3738], ["Si", 0.8333, 0.6667, 0.3738], ["Si", 0.8333, 0.1667, 0.3738], ["C", 0.1667, 0.6667, 0.3602], ["C", 0.3333, 0.0, 0.3602], ["C", 0.1667, 0.1667, 0.3602], ["C", 0.3333, 0.5, 0.3602], ["C", 0.5, 0.8333, 0.3602], ["C", 0.5, 0.3333, 0.3602], ["C", 0.6667, 0.6667, 0.3602], ["C", 0.8333, 0.0, 0.3602], ["C", 0.6667, 0.1667, 0.3602], ["C", 0.8333, 0.5, 0.3602], ["C", 0.0, 0.8333, 0.3602], ["C", 0.0, 0.3333, 0.3602], ["H", 0.1667, 0.6667, 0.3371], ["H", 0.3333, 0.0, 0.3371], ["H", 0.1667, 0.1667, 0.3371], ["H", 0.3333, 0.5, 0.3371], ["H", 0.5, 0.8333, 0.3371], ["H", 0.5, 0.3333, 0.3371], ["H", 0.6667, 0.6667, 0.3371], ["H", 0.8333, 0.0, 0.3371], ["H", 0.6667, 0.1667, 0.3371], ["H", 0.8333, 0.5, 0.3371], ["H", 0.0, 0.8333, 0.3371], ["H", 0.0, 0.3333, 0.3371], ["Si", 0.0021, 0.5063, 0.0014], ["Si", 0.1646, 0.8364, 0.9981], ["Si", 0.9931, 0.9992, 0.9998], ["Si", 0.1651, 0.3374, 0.9985], ["Si", 0.332, 0.6695, 0.9982], ["Si", 0.3296, 0.1669, 0.9982], ["Si", 0.4986, 0.5015, 1.0], ["Si", 0.664, 0.8386, 0.0009], ["Si", 0.4948, 0.001, 0.0009], ["Si", 0.6692, 0.3338, 0.0001], ["Si", 0.8306, 0.6672, 0.9996], ["Si", 0.8334, 0.1713, 0.0011], ["C", 0.169, 0.6721, 0.0133], ["C", 0.3297, 0.0017, 0.0133], ["C", 0.1628, 0.1683, 0.0122], ["C", 0.3322, 0.5028, 0.0125], ["C", 0.4964, 0.834, 0.0135], ["C", 0.4997, 0.3345, 0.0128], ["C", 0.665, 0.6699, 0.0128], ["C", 0.8309, 0.0031, 0.014], ["C", 0.6649, 0.1663, 0.0139], ["C", 0.8329, 0.5025, 0.0137], ["C", 0.9972, 0.834, 0.0131], ["C", 1.0, 0.3368, 0.0137], ["Si", 0.1677, 0.6682, 0.0541], ["Si", 0.3323, 0.0002, 0.054], ["Si", 0.1661, 0.167, 0.0536], ["Si", 0.3329, 0.5004, 0.0538], ["Si", 0.4988, 0.8329, 0.0544], ["Si", 0.4997, 0.3332, 0.0539], ["Si", 0.6665, 0.6671, 0.0542], ["Si", 0.8332, 0.0006, 0.0546], ["Si", 0.6661, 0.1666, 0.0546], ["Si", 0.8332, 0.5007, 0.0544], ["Si", 1.0, 0.8335, 0.054], ["Si", 0.0003, 0.3338, 0.0544], ["C", 0.1667, 0.5, 0.0678], ["C", 0.3333, 0.8333, 0.0678], ["C", 0.1667, 1.0, 0.0678], ["C", 0.3333, 0.3333, 0.0678], ["C", 0.5, 0.6667, 0.0678], ["C", 0.5, 0.1667, 0.0678], ["C", 0.6667, 0.5, 0.0678], ["C", 0.8333, 0.8333, 0.0678], ["C", 0.6667, 1.0, 0.0678], ["C", 0.8333, 0.3333, 0.0678], ["C", 0.0, 0.6667, 0.0678], ["C", 0.0, 0.1667, 0.0678], ["Si", 0.1667, 0.5, 0.1086], ["Si", 0.3333, 0.8333, 0.1086], ["Si", 0.1667, 1.0, 0.1086], ["Si", 0.3333, 0.3333, 0.1086], ["Si", 0.5, 0.6667, 0.1086], ["Si", 0.5, 0.1667, 0.1086], ["Si", 0.6667, 0.5, 0.1086], ["Si", 0.8333, 0.8333, 0.1086], ["Si", 0.6667, 1.0, 0.1086], ["Si", 0.8333, 0.3333, 0.1086], ["Si", 0.0, 0.6667, 0.1086], ["Si", 0.0, 0.1667, 0.1086], ["C", 0.1667, 0.6667, 0.1222], ["C", 0.3333, 0.0, 0.1222], ["C", 0.1667, 0.1667, 0.1222], ["C", 0.3333, 0.5, 0.1222], ["C", 0.5, 0.8333, 0.1222], ["C", 0.5, 0.3333, 0.1222], ["C", 0.6667, 0.6667, 0.1222], ["C", 0.8333, 0.0, 0.1222], ["C", 0.6667, 0.1667, 0.1222], ["C", 0.8333, 0.5, 0.1222], ["C", 0.0, 0.8333, 0.1222], ["C", 0.0, 0.3333, 0.1222], ["Si", 0.1667, 0.6667, 0.1629], ["Si", 0.3333, 0.0, 0.1629], ["Si", 0.1667, 0.1667, 0.1629], ["Si", 0.3333, 0.5, 0.1629], ["Si", 0.5, 0.8333, 0.1629], ["Si", 0.5, 0.3333, 0.1629], ["Si", 0.6667, 0.6667, 0.1629], ["Si", 0.8333, 0.0, 0.1629], ["Si", 0.6667, 0.1667, 0.1629], ["Si", 0.8333, 0.5, 0.1629], ["Si", 0.0, 0.8333, 0.1629], ["Si", 0.0, 0.3333, 0.1629], ["C", 1.0, 0.5, 0.1764], ["C", 0.1667, 0.8333, 0.1764], ["C", 0.0, 0.0, 0.1764], ["C", 0.1667, 0.3333, 0.1764], ["C", 0.3333, 0.6667, 0.1764], ["C", 0.3333, 0.1667, 0.1764], ["C", 0.5, 0.5, 0.1764], ["C", 0.6667, 0.8333, 0.1764], ["C", 0.5, 1.0, 0.1764], ["C", 0.6667, 0.3333, 0.1764], ["C", 0.8333, 0.6667, 0.1764], ["C", 0.8333, 0.1667, 0.1764], ["Si", 1.0, 0.5, 0.2172], ["Si", 0.1667, 0.8333, 0.2172], ["Si", 0.0, 0.0, 0.2172], ["Si", 0.1667, 0.3333, 0.2172], ["Si", 0.3333, 0.6667, 0.2172], ["Si", 0.3333, 0.1667, 0.2172], ["Si", 0.5, 0.5, 0.2172], ["Si", 0.6667, 0.8333, 0.2172], ["Si", 0.5, 1.0, 0.2172], ["Si", 0.6667, 0.3333, 0.2172], ["Si", 0.8333, 0.6667, 0.2172], ["Si", 0.8333, 0.1667, 0.2172], ["C", 0.1667, 0.6667, 0.2308], ["C", 0.3333, 0.0, 0.2308], ["C", 0.1667, 0.1667, 0.2308], ["C", 0.3333, 0.5, 0.2308], ["C", 0.5, 0.8333, 0.2308], ["C", 0.5, 0.3333, 0.2308], ["C", 0.6667, 0.6667, 0.2308], ["C", 0.8333, 0.0, 0.2308], ["C", 0.6667, 0.1667, 0.2308], ["C", 0.8333, 0.5, 0.2308], ["C", 0.0, 0.8333, 0.2308], ["C", 0.0, 0.3333, 0.2308], ["H", 0.1667, 0.6667, 0.2539], ["H", 0.3333, 0.0, 0.2539], ["H", 0.1667, 0.1667, 0.2539], ["H", 0.3333, 0.5, 0.2539], ["H", 0.5, 0.8333, 0.2539], ["H", 0.5, 0.3333, 0.2539], ["H", 0.6667, 0.6667, 0.2539], ["H", 0.8333, 0.0, 0.2539], ["H", 0.6667, 0.1667, 0.2539], ["H", 0.8333, 0.5, 0.2539], ["H", 0.0, 0.8333, 0.2539], ["H", 0.0, 0.3333, 0.2539], ["O", 0.848, 0.8391, 0.679], ["O", 0.8341, 0.1779, 0.9649], ["Sc", 0.1807, 0.6728, 0.6985], ["Sc", 0.1677, 0.5944, 0.7615], ["Sc", 0.1736, 0.1792, 0.6529], ["O", 0.6069, 0.7059, 0.9093], ["Sc", 0.9951, 0.1372, 0.8847], ["O", 0.972, 0.9848, 0.9643], ["Sc", 0.3158, 0.0394, 0.7519], ["Nd", 0.3488, 0.4966, 0.9264], ["Nd", 0.3133, 0.4754, 0.8141], ["Sc", 0.8355, 0.0017, 0.6575], ["O", 0.1619, 0.0862, 0.8994], ["O", 0.1775, 0.5024, 0.6795], ["O", 0.9298, 0.2359, 0.856], ["O", 0.0069, 0.033, 0.7326], ["O", 0.5214, 0.527, 0.7319], ["Nd", 0.1551, 0.2837, 0.7223], ["O", 0.5077, 0.6871, 0.6774], ["O", 0.3324, 0.7056, 0.7308], ["O", 0.0094, 0.5145, 0.9662], ["O", 0.4976, 0.4976, 0.9641], ["O", 0.4524, 0.364, 0.907], ["O", 0.634, 0.1727, 0.8049], ["Sc", 0.1416, 0.01, 0.9415], ["N", 0.174, 0.3439, 0.6291], ["O", 0.35, 0.6673, 0.6263], ["O", 0.8061, 0.013, 0.9095], ["O", 0.994, 0.9954, 0.6275], ["O", 0.502, 0.0373, 0.7428], ["O", 0.9334, 0.6753, 0.8553], ["O", 0.6752, 0.3283, 0.9651], ["N", 0.6374, 0.8282, 0.7356], ["O", 0.6646, 0.3274, 0.6256], ["Nd", 0.7682, 0.7395, 0.8321], ["O", 0.3255, 0.2135, 0.7347], ["O", 0.0056, 0.1767, 0.6758], ["Nd", 0.3663, 0.1924, 0.8718], ["O", 0.6681, 0.8562, 0.9651], ["O", 0.6758, 0.8555, 0.6266], ["O", 0.8235, 0.6634, 0.9638], ["O", 0.6733, 0.5129, 0.6872], ["O", 0.9099, 0.4544, 0.9147], ["O", 0.5019, 0.5013, 0.6263], ["Sc", 0.4687, 0.6587, 0.7567], ["O", 0.4981, 0.0077, 0.6274], ["Sc", 0.6646, 0.0192, 0.9429], ["Sc", 0.6744, 0.198, 0.7631], ["N", 0.1619, 0.8368, 0.9609], ["N", 0.3255, 0.1669, 0.9614], ["Sc", 0.0139, 0.876, 0.7097], ["O", 0.1605, 0.3539, 0.9632], ["O", 0.2271, 0.5858, 0.8438], ["O", 0.6594, 0.0022, 0.6768], ["O", 0.6346, 0.8638, 0.8447], ["O", 0.1562, 0.8553, 0.7349], ["O", 0.1007, 0.3466, 0.9053], ["Sc", 0.6626, 0.6993, 0.7034], ["O", 0.2257, 0.9649, 0.8513], ["O", 0.4925, 0.9924, 0.9652], ["Sc", 0.495, 0.3285, 0.7085], ["O", 0.1729, 0.8451, 0.6267], ["Sc", 0.6704, 0.1876, 0.6583], ["Sc", 0.8466, 0.4918, 0.709], ["O", 0.1519, 0.9885, 0.6748], ["Sc", 0.8329, 0.9548, 0.7574], ["Sc", 0.3219, 0.8286, 0.9372], ["Sc", 0.6628, 0.4911, 0.6457], ["Nd", 0.2837, 0.8169, 0.8196], ["Sc", 0.6711, 0.5388, 0.7592], ["O", 0.9968, 0.5005, 0.6262], ["O", 0.9564, 0.9594, 0.8567], ["Sc", 0.6238, 0.8689, 0.8872], ["O", 0.0317, 0.5268, 0.7284], ["N", 0.681, 0.3729, 0.7404], ["Sc", 0.9955, 0.8049, 0.6503], ["O", 0.8334, 0.3481, 0.6787], ["O", 0.2202, 0.4361, 0.7665], ["Sc", 0.5113, 0.8984, 0.7148], ["O", 0.3234, 0.1556, 0.6268], ["O", 0.5001, 0.1826, 0.6782], ["N", 0.2148, 0.9708, 0.7906], ["O", 0.325, 0.3352, 0.6814], ["Sc", 0.511, 0.3283, 0.9463], ["O", 0.9525, 0.8111, 0.917], ["O", 0.3583, 0.8548, 0.6795], ["Sc", 0.3426, 0.505, 0.6563], ["Sc", 0.5005, 0.8325, 0.6505], ["Sc", 0.9831, 0.3507, 0.9406], ["Sc", 0.0281, 0.8054, 0.7726], ["Sc", 0.0534, 0.8503, 0.8785], ["O", 0.5081, 0.9335, 0.9103], ["Sc", 0.9867, 0.6514, 0.9367], ["O", 0.8267, 0.6606, 0.6252], ["O", 0.5647, 0.5818, 0.7927], ["O", 0.1609, 0.7325, 0.9059], ["Sc", 0.335, 0.0099, 0.6567], ["Sc", 0.1152, 0.0309, 0.8207], ["O", 0.3365, 0.6755, 0.9619], ["Nd", 0.0148, 0.4905, 0.8707], ["O", 0.0019, 0.6902, 0.6848], ["O", 0.8313, 0.1717, 0.6284], ["N", 0.9048, 0.8918, 0.7956], ["O", 0.8452, 0.707, 0.7382], ["Nd", 0.7781, 0.091, 0.8205], ["O", 0.0746, 0.6632, 0.7907], ["O", 0.3625, 0.7005, 0.7892], ["Sc", 0.7831, 0.7969, 0.9374], ["O", 0.2476, 0.2407, 0.8367], ["O", 0.8207, 0.1288, 0.7694], ["Sc", 0.0094, 0.3639, 0.6539]]}, "structure_after_r2scan": {"lattice_angstrom": [[9.228, 5.328, 0.0], [-9.228, 5.328, 0.0], [0.0, 0.0, 46.366]], "sites_fractional": [["Si", 0.0008, 0.4997, 0.5919], ["Si", 0.17, 0.8333, 0.5912], ["Si", 0.0003, 0.9996, 0.5914], ["Si", 0.1684, 0.3349, 0.5927], ["Si", 0.335, 0.6646, 0.5912], ["Si", 0.3325, 0.1646, 0.5915], ["Si", 0.4989, 0.4993, 0.5906], ["Si", 0.6698, 0.8366, 0.5914], ["Si", 0.5003, 0.0008, 0.5912], ["Si", 0.6671, 0.3305, 0.5899], ["Si", 0.8324, 0.6643, 0.5895], ["Si", 0.8357, 0.1682, 0.5922], ["C", 0.1686, 0.6665, 0.5781], ["C", 0.3347, 0.0001, 0.5775], ["C", 0.1667, 0.1661, 0.5782], ["C", 0.334, 0.4993, 0.5774], ["C", 0.5012, 0.8342, 0.5781], ["C", 0.4998, 0.3321, 0.5778], ["C", 0.6665, 0.6676, 0.5777], ["C", 0.8357, 0.0019, 0.578], ["C", 0.668, 0.1649, 0.5778], ["C", 0.8333, 0.4986, 0.5772], ["C", 0.0011, 0.8327, 0.5781], ["C", 0.0007, 0.3331, 0.5781], ["Si", 0.167, 0.6664, 0.5371], ["Si", 0.3336, 0.9999, 0.5368], ["Si", 0.1664, 0.1667, 0.5372], ["Si", 0.3331, 0.4996, 0.5369], ["Si", 0.5, 0.8335, 0.537], ["Si", 0.4995, 0.3329, 0.5369], ["Si", 0.6662, 0.6669, 0.5368], ["Si", 0.834, 0.0009, 0.537], ["Si", 0.6671, 0.1662, 0.5368], ["Si", 0.8334, 0.4995, 0.5366], ["Si", 0.0004, 0.8334, 0.5369], ["Si", 0.0001, 0.3329, 0.5373], ["C", 0.1667, 0.5, 0.5233], ["C", 0.3333, 0.8333, 0.5233], ["C", 0.1667, 1.0, 0.5233], ["C", 0.3333, 0.3333, 0.5233], ["C", 0.5, 0.6667, 0.5233], ["C", 0.5, 0.1667, 0.5233], ["C", 0.6667, 0.5, 0.5233], ["C", 0.8333, 0.8333, 0.5233], ["C", 0.6667, 1.0, 0.5233], ["C", 0.8333, 0.3333, 0.5233], ["C", 0.0, 0.6667, 0.5233], ["C", 0.0, 0.1667, 0.5233], ["Si", 0.1667, 0.5, 0.4824], ["Si", 0.3333, 0.8333, 0.4824], ["Si", 0.1667, 1.0, 0.4824], ["Si", 0.3333, 0.3333, 0.4824], ["Si", 0.5, 0.6667, 0.4824], ["Si", 0.5, 0.1667, 0.4824], ["Si", 0.6667, 0.5, 0.4824], ["Si", 0.8333, 0.8333, 0.4824], ["Si", 0.6667, 1.0, 0.4824], ["Si", 0.8333, 0.3333, 0.4824], ["Si", 0.0, 0.6667, 0.4824], ["Si", 0.0, 0.1667, 0.4824], ["C", 0.1667, 0.6667, 0.4688], ["C", 0.3333, 0.0, 0.4688], ["C", 0.1667, 0.1667, 0.4688], ["C", 0.3333, 0.5, 0.4688], ["C", 0.5, 0.8333, 0.4688], ["C", 0.5, 0.3333, 0.4688], ["C", 0.6667, 0.6667, 0.4688], ["C", 0.8333, 0.0, 0.4688], ["C", 0.6667, 0.1667, 0.4688], ["C", 0.8333, 0.5, 0.4688], ["C", 0.0, 0.8333, 0.4688], ["C", 0.0, 0.3333, 0.4688], ["Si", 0.1667, 0.6667, 0.4281], ["Si", 0.3333, 0.0, 0.4281], ["Si", 0.1667, 0.1667, 0.4281], ["Si", 0.3333, 0.5, 0.4281], ["Si", 0.5, 0.8333, 0.4281], ["Si", 0.5, 0.3333, 0.4281], ["Si", 0.6667, 0.6667, 0.4281], ["Si", 0.8333, 0.0, 0.4281], ["Si", 0.6667, 0.1667, 0.4281], ["Si", 0.8333, 0.5, 0.4281], ["Si", 0.0, 0.8333, 0.4281], ["Si", 0.0, 0.3333, 0.4281], ["C", 1.0, 0.5, 0.4147], ["C", 0.1667, 0.8333, 0.4147], ["C", 0.0, 0.0, 0.4147], ["C", 0.1667, 0.3333, 0.4147], ["C", 0.3333, 0.6667, 0.4147], ["C", 0.3333, 0.1667, 0.4147], ["C", 0.5, 0.5, 0.4147], ["C", 0.6667, 0.8333, 0.4147], ["C", 0.5, 1.0, 0.4147], ["C", 0.6667, 0.3333, 0.4147], ["C", 0.8333, 0.6667, 0.4147], ["C", 0.8333, 0.1667, 0.4147], ["Si", 1.0, 0.5, 0.3738], ["Si", 0.1667, 0.8333, 0.3738], ["Si", 0.0, 0.0, 0.3738], ["Si", 0.1667, 0.3333, 0.3738], ["Si", 0.3333, 0.6667, 0.3738], ["Si", 0.3333, 0.1667, 0.3738], ["Si", 0.5, 0.5, 0.3738], ["Si", 0.6667, 0.8333, 0.3738], ["Si", 0.5, 1.0, 0.3738], ["Si", 0.6667, 0.3333, 0.3738], ["Si", 0.8333, 0.6667, 0.3738], ["Si", 0.8333, 0.1667, 0.3738], ["C", 0.1667, 0.6667, 0.3602], ["C", 0.3333, 0.0, 0.3602], ["C", 0.1667, 0.1667, 0.3602], ["C", 0.3333, 0.5, 0.3602], ["C", 0.5, 0.8333, 0.3602], ["C", 0.5, 0.3333, 0.3602], ["C", 0.6667, 0.6667, 0.3602], ["C", 0.8333, 0.0, 0.3602], ["C", 0.6667, 0.1667, 0.3602], ["C", 0.8333, 0.5, 0.3602], ["C", 0.0, 0.8333, 0.3602], ["C", 0.0, 0.3333, 0.3602], ["H", 0.1667, 0.6667, 0.3371], ["H", 0.3333, 0.0, 0.3371], ["H", 0.1667, 0.1667, 0.3371], ["H", 0.3333, 0.5, 0.3371], ["H", 0.5, 0.8333, 0.3371], ["H", 0.5, 0.3333, 0.3371], ["H", 0.6667, 0.6667, 0.3371], ["H", 0.8333, 0.0, 0.3371], ["H", 0.6667, 0.1667, 0.3371], ["H", 0.8333, 0.5, 0.3371], ["H", 0.0, 0.8333, 0.3371], ["H", 0.0, 0.3333, 0.3371], ["Si", 0.0018, 0.5033, 0.0015], ["Si", 0.1652, 0.8335, 0.9985], ["Si", 0.9936, 0.9967, 0.9997], ["Si", 0.1655, 0.3351, 0.9988], ["Si", 0.3325, 0.6664, 0.9984], ["Si", 0.3295, 0.1637, 0.9984], ["Si", 0.4986, 0.4986, 0.0], ["Si", 0.6646, 0.8352, 0.0009], ["Si", 0.4965, 0.999, 0.0008], ["Si", 0.6697, 0.332, 0.0], ["Si", 0.8314, 0.6649, 0.9997], ["Si", 0.8332, 0.1685, 0.0009], ["C", 0.1689, 0.669, 0.0133], ["C", 0.331, 0.9995, 0.0134], ["C", 0.1629, 0.1661, 0.0122], ["C", 0.3327, 0.5004, 0.0126], ["C", 0.4972, 0.8319, 0.0134], ["C", 0.4998, 0.3322, 0.0128], ["C", 0.6652, 0.6671, 0.0128], ["C", 0.8313, 0.0009, 0.0138], ["C", 0.6655, 0.1648, 0.0138], ["C", 0.8333, 0.5005, 0.0137], ["C", 0.9978, 0.8322, 0.0132], ["C", 0.9998, 0.3343, 0.0136], ["Si", 0.1677, 0.6677, 0.054], ["Si", 0.3325, 0.9997, 0.054], ["Si", 0.166, 0.1665, 0.0536], ["Si", 0.333, 0.5001, 0.0538], ["Si", 0.4989, 0.8325, 0.0542], ["Si", 0.4997, 0.3326, 0.0538], ["Si", 0.6664, 0.6667, 0.0541], ["Si", 0.8332, 0.0003, 0.0545], ["Si", 0.6663, 0.1662, 0.0544], ["Si", 0.8332, 0.5003, 0.0544], ["Si", 0.9999, 0.833, 0.0539], ["Si", 0.0001, 0.3332, 0.0544], ["C", 0.1667, 0.5, 0.0678], ["C", 0.3333, 0.8333, 0.0678], ["C", 0.1667, 1.0, 0.0678], ["C", 0.3333, 0.3333, 0.0678], ["C", 0.5, 0.6667, 0.0678], ["C", 0.5, 0.1667, 0.0678], ["C", 0.6667, 0.5, 0.0678], ["C", 0.8333, 0.8333, 0.0678], ["C", 0.6667, 1.0, 0.0678], ["C", 0.8333, 0.3333, 0.0678], ["C", 0.0, 0.6667, 0.0678], ["C", 0.0, 0.1667, 0.0678], ["Si", 0.1667, 0.5, 0.1086], ["Si", 0.3333, 0.8333, 0.1086], ["Si", 0.1667, 1.0, 0.1086], ["Si", 0.3333, 0.3333, 0.1086], ["Si", 0.5, 0.6667, 0.1086], ["Si", 0.5, 0.1667, 0.1086], ["Si", 0.6667, 0.5, 0.1086], ["Si", 0.8333, 0.8333, 0.1086], ["Si", 0.6667, 1.0, 0.1086], ["Si", 0.8333, 0.3333, 0.1086], ["Si", 0.0, 0.6667, 0.1086], ["Si", 0.0, 0.1667, 0.1086], ["C", 0.1667, 0.6667, 0.1222], ["C", 0.3333, 0.0, 0.1222], ["C", 0.1667, 0.1667, 0.1222], ["C", 0.3333, 0.5, 0.1222], ["C", 0.5, 0.8333, 0.1222], ["C", 0.5, 0.3333, 0.1222], ["C", 0.6667, 0.6667, 0.1222], ["C", 0.8333, 0.0, 0.1222], ["C", 0.6667, 0.1667, 0.1222], ["C", 0.8333, 0.5, 0.1222], ["C", 0.0, 0.8333, 0.1222], ["C", 0.0, 0.3333, 0.1222], ["Si", 0.1667, 0.6667, 0.1629], ["Si", 0.3333, 0.0, 0.1629], ["Si", 0.1667, 0.1667, 0.1629], ["Si", 0.3333, 0.5, 0.1629], ["Si", 0.5, 0.8333, 0.1629], ["Si", 0.5, 0.3333, 0.1629], ["Si", 0.6667, 0.6667, 0.1629], ["Si", 0.8333, 0.0, 0.1629], ["Si", 0.6667, 0.1667, 0.1629], ["Si", 0.8333, 0.5, 0.1629], ["Si", 0.0, 0.8333, 0.1629], ["Si", 0.0, 0.3333, 0.1629], ["C", 1.0, 0.5, 0.1764], ["C", 0.1667, 0.8333, 0.1764], ["C", 0.0, 0.0, 0.1764], ["C", 0.1667, 0.3333, 0.1764], ["C", 0.3333, 0.6667, 0.1764], ["C", 0.3333, 0.1667, 0.1764], ["C", 0.5, 0.5, 0.1764], ["C", 0.6667, 0.8333, 0.1764], ["C", 0.5, 1.0, 0.1764], ["C", 0.6667, 0.3333, 0.1764], ["C", 0.8333, 0.6667, 0.1764], ["C", 0.8333, 0.1667, 0.1764], ["Si", 1.0, 0.5, 0.2172], ["Si", 0.1667, 0.8333, 0.2172], ["Si", 0.0, 0.0, 0.2172], ["Si", 0.1667, 0.3333, 0.2172], ["Si", 0.3333, 0.6667, 0.2172], ["Si", 0.3333, 0.1667, 0.2172], ["Si", 0.5, 0.5, 0.2172], ["Si", 0.6667, 0.8333, 0.2172], ["Si", 0.5, 1.0, 0.2172], ["Si", 0.6667, 0.3333, 0.2172], ["Si", 0.8333, 0.6667, 0.2172], ["Si", 0.8333, 0.1667, 0.2172], ["C", 0.1667, 0.6667, 0.2308], ["C", 0.3333, 0.0, 0.2308], ["C", 0.1667, 0.1667, 0.2308], ["C", 0.3333, 0.5, 0.2308], ["C", 0.5, 0.8333, 0.2308], ["C", 0.5, 0.3333, 0.2308], ["C", 0.6667, 0.6667, 0.2308], ["C", 0.8333, 0.0, 0.2308], ["C", 0.6667, 0.1667, 0.2308], ["C", 0.8333, 0.5, 0.2308], ["C", 0.0, 0.8333, 0.2308], ["C", 0.0, 0.3333, 0.2308], ["H", 0.1667, 0.6667, 0.2539], ["H", 0.3333, 0.0, 0.2539], ["H", 0.1667, 0.1667, 0.2539], ["H", 0.3333, 0.5, 0.2539], ["H", 0.5, 0.8333, 0.2539], ["H", 0.5, 0.3333, 0.2539], ["H", 0.6667, 0.6667, 0.2539], ["H", 0.8333, 0.0, 0.2539], ["H", 0.6667, 0.1667, 0.2539], ["H", 0.8333, 0.5, 0.2539], ["H", 0.0, 0.8333, 0.2539], ["H", 0.0, 0.3333, 0.2539], ["O", 0.849, 0.8346, 0.6792], ["O", 0.8339, 0.1731, 0.9646], ["Sc", 0.1827, 0.6692, 0.6984], ["Sc", 0.1652, 0.58, 0.761], ["Sc", 0.1753, 0.1755, 0.6529], ["O", 0.5966, 0.6914, 0.9102], ["Sc", 0.991, 0.1154, 0.8845], ["O", 0.9752, 0.9814, 0.9641], ["Sc", 0.3187, 0.0262, 0.7529], ["Nd", 0.3485, 0.489, 0.9277], ["Nd", 0.3192, 0.4673, 0.8122], ["Sc", 0.8375, 0.9984, 0.6576], ["O", 0.1608, 0.0742, 0.8993], ["O", 0.1801, 0.4991, 0.6795], ["O", 0.9216, 0.2154, 0.8563], ["O", 0.0117, 0.0291, 0.7329], ["O", 0.5218, 0.5229, 0.7331], ["Nd", 0.1639, 0.2736, 0.722], ["O", 0.5096, 0.6838, 0.6778], ["O", 0.3345, 0.7001, 0.7311], ["O", 0.0083, 0.5091, 0.9663], ["O", 0.4967, 0.4909, 0.9642], ["O", 0.4501, 0.3578, 0.9074], ["O", 0.644, 0.1763, 0.8046], ["Sc", 0.1432, 0.0044, 0.9417], ["N", 0.1752, 0.3404, 0.6293], ["O", 0.3508, 0.6641, 0.6265], ["O", 0.8048, 0.9917, 0.9096], ["O", 0.9955, 0.9928, 0.6277], ["O", 0.5081, 0.0332, 0.7429], ["O", 0.9838, 0.6721, 0.8513], ["O", 0.6757, 0.3273, 0.965], ["N", 0.6399, 0.8247, 0.7362], ["O", 0.6651, 0.325, 0.6256], ["Nd", 0.7814, 0.7386, 0.8314], ["O", 0.3287, 0.201, 0.7352], ["O", 0.0084, 0.173, 0.6765], ["Nd", 0.358, 0.1903, 0.8711], ["O", 0.6692, 0.8495, 0.965], ["O", 0.6771, 0.8531, 0.6267], ["O", 0.8264, 0.6607, 0.9639], ["O", 0.6723, 0.5074, 0.6875], ["O", 0.919, 0.4524, 0.9143], ["O", 0.5039, 0.4985, 0.6265], ["Sc", 0.4701, 0.6588, 0.757], ["O", 0.4993, 0.004, 0.6275], ["Sc", 0.667, 0.0105, 0.9426], ["Sc", 0.6812, 0.1947, 0.7632], ["N", 0.1625, 0.8324, 0.9612], ["N", 0.3238, 0.161, 0.9615], ["Sc", 0.017, 0.8727, 0.7091], ["O", 0.162, 0.3514, 0.9634], ["O", 0.2281, 0.5602, 0.8451], ["O", 0.6613, 0.9984, 0.677], ["O", 0.6547, 0.8559, 0.8448], ["O", 0.1583, 0.8482, 0.7343], ["O", 0.1012, 0.3348, 0.905], ["Sc", 0.6637, 0.6925, 0.7038], ["O", 0.2411, 0.9612, 0.8514], ["O", 0.4967, 0.9898, 0.9652], ["Sc", 0.4975, 0.3189, 0.7088], ["O", 0.1738, 0.8421, 0.6267], ["Sc", 0.6723, 0.1837, 0.6578], ["Sc", 0.848, 0.4883, 0.7086], ["O", 0.1541, 0.985, 0.6747], ["Sc", 0.8377, 0.9498, 0.7574], ["Sc", 0.327, 0.8265, 0.9382], ["Sc", 0.6641, 0.4877, 0.6459], ["Nd", 0.2293, 0.7665, 0.822], ["Sc", 0.6714, 0.5329, 0.7597], ["O", 0.9975, 0.4974, 0.6265], ["O", 0.9675, 0.9454, 0.8564], ["Sc", 0.6196, 0.8532, 0.8871], ["O", 0.0327, 0.5213, 0.7276], ["N", 0.6824, 0.3688, 0.7405], ["Sc", 0.9966, 0.8015, 0.65], ["O", 0.8336, 0.344, 0.6785], ["O", 0.2175, 0.4212, 0.7658], ["Sc", 0.5151, 0.8956, 0.7143], ["O", 0.3248, 0.1529, 0.6269], ["O", 0.5021, 0.1772, 0.6783], ["N", 0.2102, 0.9491, 0.7908], ["O", 0.3271, 0.3303, 0.6821], ["Sc", 0.5096, 0.3217, 0.9462], ["O", 0.9459, 0.7955, 0.9152], ["O", 0.3602, 0.8513, 0.6797], ["Sc", 0.3445, 0.5016, 0.6564], ["Sc", 0.5022, 0.8282, 0.6505], ["Sc", 0.9862, 0.3461, 0.9409], ["Sc", 0.025, 0.7923, 0.7709], ["Sc", 0.0723, 0.8376, 0.8792], ["O", 0.5122, 0.9259, 0.9104], ["Sc", 0.9884, 0.647, 0.9368], ["O", 0.8266, 0.6571, 0.6254], ["O", 0.5691, 0.5763, 0.7949], ["O", 0.1689, 0.7401, 0.9065], ["Sc", 0.337, 0.006, 0.6563], ["Sc", 0.1204, 0.0206, 0.8205], ["O", 0.3366, 0.6699, 0.962], ["Nd", 0.018, 0.4602, 0.8708], ["O", 0.0031, 0.6868, 0.6846], ["O", 0.8331, 0.1688, 0.6285], ["N", 0.9087, 0.8832, 0.7952], ["O", 0.8449, 0.7016, 0.7376], ["Nd", 0.7715, 0.0792, 0.8201], ["O", 0.0513, 0.6357, 0.7883], ["O", 0.3486, 0.6852, 0.79], ["Sc", 0.7818, 0.7879, 0.9368], ["O", 0.247, 0.2344, 0.8348], ["O", 0.8247, 0.1204, 0.771], ["Sc", 0.0113, 0.3613, 0.654]]}, "definitions": "The barrier for holes is the channel's valence edge less the insulator's, and that for electrons is the insulator's conduction edge less the channel's. By our own rule, the glass's valence edge passes over one filled level for every 20 anions, which in oxides usually puts it 0.2 to 0.7 eV under the highest, and with nitrogen can put it further. Its conduction edge passes over up to as many empty levels that are spread over fewer than ten atoms.", "run_times": ["r²SCAN and HSE06 on the channel's crystal in our DFT code (8 atoms): 8 s on 16 vCPUs (Intel Xeon).", "melt, quench and vibrations of the glass with PET-MAD, 6 runs (107 atoms): 1,344 to 2,649 s each on 4 vCPUs (AMD EPYC, Intel Xeon).", "r²SCAN relaxation of the glass in our DFT code, 6 runs (107 atoms): 160 to 1,058 s each on 16 vCPUs (AMD EPYC, Intel Xeon).", "levels of the glass in our DFT code, once with HSE06 and twice with dielectric-dependent PBE0, 6 runs (107 atoms): 272 to 706 s each on 16 vCPUs (AMD EPYC, Intel Xeon).", "melt and quench of the insulator on the channel with PET-MAD, 10 runs (279 atoms): 768 to 2,705 s each on 16 vCPUs (AMD EPYC, Intel Xeon).", "r²SCAN relaxation of the stack in our DFT code, 10 runs (375 atoms): 224 to 622 s each on 16 vCPUs (AMD EPYC, Intel Xeon)."]}